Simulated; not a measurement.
{"material": "amorphous Al₀.₆Sn₀.₄O₁.₀₃N₀.₄₄ on GaN", "family": "amorphous insulators on GaN and silicon carbide", "design": {"channel": "GaN", "host": "Al", "guest": "Sn", "share": 0.4, "nitrogen": 0.3}, "what": "one periodic stack of amorphous Al₀.₆Sn₀.₄O₁.₀₃N₀.₄₄ and GaN(0001), with two interfaces", "formula": "Al32Ga120Sn21H18N146O60", "method": "Quenched from the melt with the learned potential PET-MAD, and partly relaxed in r²SCAN with the channel's inner planes held. The barriers use this stack's line-up, HSE06 edges for the channel, and dielectric-dependent PBE0 edges for the vibrating glass. The channel is two mirrored halves, whose backs are capped with hydrogen and face each other across a gap.", "check_against_measurements": {"summary": "Barriers for holes were compared with 18 photoemission values from three groups, mostly of simple oxides on GaN. A change of insulator within one group's values was 0.63 eV off, against 1.03 eV for predicting no change, but among the metal oxides alone it was hardly better than predicting no change. Barriers for electrons failed the same check (1.6 eV off, no better than no change), and oxynitrides, the interface's own dipole and the other properties are unchecked.", "properties": {"barrier for holes": {"bar": "missed, with an error in a change of 0.63 eV, where 0.5 was allowed and predicting no change gives 1.03", "least_change_taken_as_resolved": "0.65 eV"}}, "failed": {"barrier for electrons": "an error in a change of 1.63 eV, against a bar of 0.50 and 1.60 for predicting no change"}}, "caveats": ["By our own rule, a cell is partly crystallised if its cations' strongest Bragg peak is over half a perfect crystal's. Glassy ones have 0.15 to 0.4 of it, and some lie between.", "The hybrid's gaps of these glasses can miss those of real films by about 2 eV either way. Silica's is 9.9 eV against a measured 8.9 (Afanas'ev and Stesmans, 2000), and MgO's barriers on GaN are 2.3 eV for holes and 0.1 for electrons, against a measured 1.2 and 2.8 (Supardan and colleagues, 2019)."], "caution": "Some of these results are doubtful; see the notes after them.", "against_photoemission": "This very pair wasn't compared. In the check's Al₂O₃ on GaN, the insulator's conduction edge over the channel's valence edge is 0.13 eV above the median of 3 series of measurements (whose values span 0.8 eV), and the barrier for holes is within 0.1 eV of the median of 2 series of measurements (whose values span 0.8 eV). In the check's Al₀.₆₄Ti₀.₃₆O₁.₆₈ on GaN, the insulator's conduction edge over the channel's valence edge is 1.55 eV above one group's measured value, and the barrier for holes is 0.66 eV above one group's measured value. Nitrogen moves the valence edge, and this design may miss by another amount.", "quench_ps": 13.8, "partly_crystallised": false, "strongest_bragg_peak_of_the_cations": 0.28, "barriers_ev": {"electrons": null, "holes": null}, "r2scan_gap_at_one_k_point_ev": 0.284, "largest_force_left_ev_angstrom": 0.451, "structure_from_learned_potential": {"lattice_angstrom": [[9.567, 5.524, 0.0], [-9.567, 5.524, 0.0], [0.0, 0.0, 47.422]], "sites_fractional": [["Ga", 0.9936, 0.4963, 0.5901], ["Ga", 0.164, 0.833, 0.5929], ["Ga", 0.9982, 0.998, 0.5882], ["Ga", 0.1681, 0.3339, 0.5908], ["Ga", 0.3306, 0.6676, 0.5911], ["Ga", 0.3309, 0.1623, 0.5901], ["Ga", 0.4977, 0.498, 0.5894], ["Ga", 0.6622, 0.8273, 0.5934], ["Ga", 0.5036, 0.0004, 0.5954], ["Ga", 0.6634, 0.3329, 0.5937], ["Ga", 0.8285, 0.6631, 0.5891], ["Ga", 0.8327, 0.1635, 0.5907], ["N", 0.162, 0.6655, 0.5786], ["N", 0.3345, 0.9951, 0.5797], ["N", 0.1668, 0.165, 0.5769], ["N", 0.3322, 0.5022, 0.5781], ["N", 0.4989, 0.8349, 0.5792], ["N", 0.4974, 0.3294, 0.5777], ["N", 0.664, 0.665, 0.5769], ["N", 0.8279, 0.9948, 0.5779], ["N", 0.6655, 0.1661, 0.5799], ["N", 0.8275, 0.4957, 0.5778], ["N", 0.9989, 0.8301, 0.5777], ["N", 0.9978, 0.3318, 0.578], ["Ga", 0.1662, 0.6669, 0.537], ["Ga", 0.3341, 0.9988, 0.5375], ["Ga", 0.1674, 0.1669, 0.5361], ["Ga", 0.3332, 0.5006, 0.5366], ["Ga", 0.5005, 0.8344, 0.5376], ["Ga", 0.5004, 0.3328, 0.5367], ["Ga", 0.6663, 0.6672, 0.5363], ["Ga", 0.8316, 0.9988, 0.5367], ["Ga", 0.6657, 0.1664, 0.5377], ["Ga", 0.8319, 0.4987, 0.5366], ["Ga", 0.0005, 0.8327, 0.5363], ["Ga", 0.9996, 0.333, 0.5366], ["N", 0.0, 0.5, 0.5234], ["N", 0.1667, 0.8333, 0.5234], ["N", 0.0, 0.0, 0.5234], ["N", 0.1667, 0.3333, 0.5234], ["N", 0.3333, 0.6667, 0.5234], ["N", 0.3333, 0.1667, 0.5234], ["N", 0.5, 0.5, 0.5234], ["N", 0.6667, 0.8333, 0.5234], ["N", 0.5, 0.0, 0.5234], ["N", 0.6667, 0.3333, 0.5234], ["N", 0.8333, 0.6667, 0.5234], ["N", 0.8333, 0.1667, 0.5234], ["Ga", 0.0, 0.5, 0.4821], ["Ga", 0.1667, 0.8333, 0.4821], ["Ga", 0.0, 0.0, 0.4821], ["Ga", 0.1667, 0.3333, 0.4821], ["Ga", 0.3333, 0.6667, 0.4821], ["Ga", 0.3333, 0.1667, 0.4821], ["Ga", 0.5, 0.5, 0.4821], ["Ga", 0.6667, 0.8333, 0.4821], ["Ga", 0.5, 0.0, 0.4821], ["Ga", 0.6667, 0.3333, 0.4821], ["Ga", 0.8333, 0.6667, 0.4821], ["Ga", 0.8333, 0.1667, 0.4821], ["N", 0.1667, 0.6667, 0.4686], ["N", 0.3333, 1.0, 0.4686], ["N", 0.1667, 0.1667, 0.4686], ["N", 0.3333, 0.5, 0.4686], ["N", 0.5, 0.8333, 0.4686], ["N", 0.5, 0.3333, 0.4686], ["N", 0.6667, 0.6667, 0.4686], ["N", 0.8333, 1.0, 0.4686], ["N", 0.6667, 0.1667, 0.4686], ["N", 0.8333, 0.5, 0.4686], ["N", 0.0, 0.8333, 0.4686], ["N", 1.0, 0.3333, 0.4686], ["Ga", 0.1667, 0.6667, 0.4274], ["Ga", 0.3333, 1.0, 0.4274], ["Ga", 0.1667, 0.1667, 0.4274], ["Ga", 0.3333, 0.5, 0.4274], ["Ga", 0.5, 0.8333, 0.4274], ["Ga", 0.5, 0.3333, 0.4274], ["Ga", 0.6667, 0.6667, 0.4274], ["Ga", 0.8333, 1.0, 0.4274], ["Ga", 0.6667, 0.1667, 0.4274], ["Ga", 0.8333, 0.5, 0.4274], ["Ga", 0.0, 0.8333, 0.4274], ["Ga", 1.0, 0.3333, 0.4274], ["N", 0.0, 0.5, 0.4139], ["N", 0.1667, 0.8333, 0.4139], ["N", 0.0, 0.0, 0.4139], ["N", 0.1667, 0.3333, 0.4139], ["N", 0.3333, 0.6667, 0.4139], ["N", 0.3333, 0.1667, 0.4139], ["N", 0.5, 0.5, 0.4139], ["N", 0.6667, 0.8333, 0.4139], ["N", 0.5, 0.0, 0.4139], ["N", 0.6667, 0.3333, 0.4139], ["N", 0.8333, 0.6667, 0.4139], ["N", 0.8333, 0.1667, 0.4139], ["Ga", 0.0, 0.5, 0.3726], ["Ga", 0.1667, 0.8333, 0.3726], ["Ga", 0.0, 0.0, 0.3726], ["Ga", 0.1667, 0.3333, 0.3726], ["Ga", 0.3333, 0.6667, 0.3726], ["Ga", 0.3333, 0.1667, 0.3726], ["Ga", 0.5, 0.5, 0.3726], ["Ga", 0.6667, 0.8333, 0.3726], ["Ga", 0.5, 0.0, 0.3726], ["Ga", 0.6667, 0.3333, 0.3726], ["Ga", 0.8333, 0.6667, 0.3726], ["Ga", 0.8333, 0.1667, 0.3726], ["N", 0.1667, 0.6667, 0.3591], ["N", 0.3333, 1.0, 0.3591], ["N", 0.1667, 0.1667, 0.3591], ["N", 0.3333, 0.5, 0.3591], ["N", 0.5, 0.8333, 0.3591], ["N", 0.5, 0.3333, 0.3591], ["N", 0.6667, 0.6667, 0.3591], ["N", 0.8333, 1.0, 0.3591], ["N", 0.6667, 0.1667, 0.3591], ["N", 0.8333, 0.5, 0.3591], ["N", 0.0, 0.8333, 0.3591], ["N", 1.0, 0.3333, 0.3591], ["H", 0.3333, 1.0, 0.3376], ["H", 0.1667, 0.1667, 0.3376], ["H", 0.3333, 0.5, 0.3376], ["H", 0.5, 0.8333, 0.3376], ["H", 0.6667, 0.6667, 0.3376], ["H", 0.6667, 0.1667, 0.3376], ["H", 0.8333, 0.5, 0.3376], ["H", 0.0, 0.8333, 0.3376], ["H", 1.0, 0.3333, 0.3376], ["Ga", 0.0049, 0.5028, 0.0002], ["Ga", 0.1687, 0.8396, 0.9976], ["Ga", 0.002, 0.0068, 0.9955], ["Ga", 0.1747, 0.3356, 0.0008], ["Ga", 0.3368, 0.6678, 0.0004], ["Ga", 0.3405, 0.1726, 0.9997], ["Ga", 0.5097, 0.5056, 0.9992], ["Ga", 0.6686, 0.8356, 0.0016], ["Ga", 0.498, 0.9993, 0.0002], ["Ga", 0.6746, 0.3408, 0.0008], ["Ga", 0.8389, 0.6733, 0.0022], ["Ga", 0.837, 0.1701, 0.0069], ["N", 0.171, 0.6728, 0.012], ["N", 0.3327, 0.0028, 0.0137], ["N", 0.1689, 0.1663, 0.0127], ["N", 0.3403, 0.503, 0.0135], ["N", 0.5023, 0.8344, 0.0142], ["N", 0.5066, 0.3382, 0.0136], ["N", 0.6717, 0.6711, 0.0142], ["N", 0.8368, 0.0026, 0.0133], ["N", 0.669, 0.1703, 0.0131], ["N", 0.8391, 0.5057, 0.0144], ["N", 0.0044, 0.8422, 0.0122], ["N", 0.0066, 0.3361, 0.0137], ["Ga", 0.1678, 0.6687, 0.0541], ["Ga", 0.3323, 0.0, 0.0545], ["Ga", 0.1667, 0.1655, 0.0541], ["Ga", 0.3349, 0.5007, 0.0547], ["Ga", 0.5, 0.8333, 0.055], ["Ga", 0.5001, 0.3338, 0.0547], ["Ga", 0.6667, 0.6663, 0.0552], ["Ga", 0.8346, 0.9986, 0.0553], ["Ga", 0.665, 0.1669, 0.0554], ["Ga", 0.8339, 0.5007, 0.0552], ["Ga", 0.0018, 0.8356, 0.054], ["Ga", 0.0027, 0.3355, 0.0557], ["N", 0.0, 0.5, 0.0683], ["N", 0.1667, 0.8333, 0.0683], ["N", 0.0, 0.0, 0.0683], ["N", 0.1667, 0.3333, 0.0683], ["N", 0.3333, 0.6667, 0.0683], ["N", 0.3333, 0.1667, 0.0683], ["N", 0.5, 0.5, 0.0683], ["N", 0.6667, 0.8333, 0.0683], ["N", 0.5, 0.0, 0.0683], ["N", 0.6667, 0.3333, 0.0683], ["N", 0.8333, 0.6667, 0.0683], ["N", 0.8333, 0.1667, 0.0683], ["Ga", 0.0, 0.5, 0.1095], ["Ga", 0.1667, 0.8333, 0.1095], ["Ga", 0.0, 0.0, 0.1095], ["Ga", 0.1667, 0.3333, 0.1095], ["Ga", 0.3333, 0.6667, 0.1095], ["Ga", 0.3333, 0.1667, 0.1095], ["Ga", 0.5, 0.5, 0.1095], ["Ga", 0.6667, 0.8333, 0.1095], ["Ga", 0.5, 0.0, 0.1095], ["Ga", 0.6667, 0.3333, 0.1095], ["Ga", 0.8333, 0.6667, 0.1095], ["Ga", 0.8333, 0.1667, 0.1095], ["N", 0.1667, 0.6667, 0.123], ["N", 0.3333, 1.0, 0.123], ["N", 0.1667, 0.1667, 0.123], ["N", 0.3333, 0.5, 0.123], ["N", 0.5, 0.8333, 0.123], ["N", 0.5, 0.3333, 0.123], ["N", 0.6667, 0.6667, 0.123], ["N", 0.8333, 1.0, 0.123], ["N", 0.6667, 0.1667, 0.123], ["N", 0.8333, 0.5, 0.123], ["N", 0.0, 0.8333, 0.123], ["N", 1.0, 0.3333, 0.123], ["Ga", 0.1667, 0.6667, 0.1643], ["Ga", 0.3333, 1.0, 0.1643], ["Ga", 0.1667, 0.1667, 0.1643], ["Ga", 0.3333, 0.5, 0.1643], ["Ga", 0.5, 0.8333, 0.1643], ["Ga", 0.5, 0.3333, 0.1643], ["Ga", 0.6667, 0.6667, 0.1643], ["Ga", 0.8333, 1.0, 0.1643], ["Ga", 0.6667, 0.1667, 0.1643], ["Ga", 0.8333, 0.5, 0.1643], ["Ga", 0.0, 0.8333, 0.1643], ["Ga", 1.0, 0.3333, 0.1643], ["N", 0.0, 0.5, 0.1778], ["N", 0.1667, 0.8333, 0.1778], ["N", 0.0, 0.0, 0.1778], ["N", 0.1667, 0.3333, 0.1778], ["N", 0.3333, 0.6667, 0.1778], ["N", 0.3333, 0.1667, 0.1778], ["N", 0.5, 0.5, 0.1778], ["N", 0.6667, 0.8333, 0.1778], ["N", 0.5, 0.0, 0.1778], ["N", 0.6667, 0.3333, 0.1778], ["N", 0.8333, 0.6667, 0.1778], ["N", 0.8333, 0.1667, 0.1778], ["Ga", 0.0, 0.5, 0.2191], ["Ga", 0.1667, 0.8333, 0.2191], ["Ga", 0.0, 0.0, 0.2191], ["Ga", 0.1667, 0.3333, 0.2191], ["Ga", 0.3333, 0.6667, 0.2191], ["Ga", 0.3333, 0.1667, 0.2191], ["Ga", 0.5, 0.5, 0.2191], ["Ga", 0.6667, 0.8333, 0.2191], ["Ga", 0.5, 0.0, 0.2191], ["Ga", 0.6667, 0.3333, 0.2191], ["Ga", 0.8333, 0.6667, 0.2191], ["Ga", 0.8333, 0.1667, 0.2191], ["N", 0.1667, 0.6667, 0.2326], ["N", 0.3333, 1.0, 0.2326], ["N", 0.1667, 0.1667, 0.2326], ["N", 0.3333, 0.5, 0.2326], ["N", 0.5, 0.8333, 0.2326], ["N", 0.5, 0.3333, 0.2326], ["N", 0.6667, 0.6667, 0.2326], ["N", 0.8333, 1.0, 0.2326], ["N", 0.6667, 0.1667, 0.2326], ["N", 0.8333, 0.5, 0.2326], ["N", 0.0, 0.8333, 0.2326], ["N", 1.0, 0.3333, 0.2326], ["H", 0.3333, 1.0, 0.2541], ["H", 0.1667, 0.1667, 0.2541], ["H", 0.3333, 0.5, 0.2541], ["H", 0.5, 0.8333, 0.2541], ["H", 0.6667, 0.6667, 0.2541], ["H", 0.6667, 0.1667, 0.2541], ["H", 0.8333, 0.5, 0.2541], ["H", 0.0, 0.8333, 0.2541], ["H", 1.0, 0.3333, 0.2541], ["O", 0.9664, 0.9232, 0.7729], ["Sn", 0.5038, 0.8407, 0.9415], ["O", 0.9209, 0.6306, 0.6796], ["O", 0.3555, 0.8161, 0.9108], ["O", 0.5281, 0.6895, 0.9179], ["Sn", 0.464, 0.3789, 0.8804], ["Sn", 0.156, 0.9427, 0.7844], ["O", 0.406, 0.2998, 0.6781], ["Sn", 0.7481, 0.7713, 0.7705], ["O", 0.205, 0.0403, 0.685], ["O", 0.8346, 0.1366, 0.847], ["Sn", 0.3601, 0.4994, 0.9398], ["Sn", 0.1126, 0.5889, 0.8063], ["Al", 0.3277, 0.3201, 0.7552], ["O", 0.3433, 0.9138, 0.6919], ["O", 0.9452, 0.6252, 0.919], ["O", 0.8429, 0.6031, 0.8651], ["Al", 0.975, 0.8357, 0.6435], ["Al", 0.0998, 0.4206, 0.7485], ["Al", 0.6558, 0.6422, 0.6451], ["O", 0.6728, 0.8828, 0.865], ["Sn", 0.8185, 0.4576, 0.6568], ["Al", 0.0156, 0.162, 0.64], ["O", 0.9289, 0.9474, 0.719], ["O", 0.6063, 0.6061, 0.8713], ["N", 0.2706, 0.5605, 0.8151], ["O", 0.5944, 0.3901, 0.9099], ["O", 0.4961, 0.413, 0.7344], ["O", 0.8485, 0.1489, 0.6308], ["O", 0.7317, 0.0082, 0.6823], ["O", 0.2105, 0.2028, 0.728], ["Sn", 0.7059, 0.4797, 0.7501], ["O", 0.7618, 0.6761, 0.7326], ["N", 0.5988, 0.1031, 0.7256], ["Sn", 0.3033, 0.236, 0.8197], ["O", 0.8784, 0.3646, 0.8865], ["O", 0.6916, 0.9037, 0.75], ["Sn", 0.2298, 0.0147, 0.8756], ["Sn", 0.0168, 0.0974, 0.7483], ["Sn", 0.4921, 0.8061, 0.6534], ["Al", 0.0266, 0.6021, 0.7082], ["Sn", 0.7992, 0.2567, 0.7198], ["Al", 0.9977, 0.808, 0.9344], ["O", 0.2808, 0.9984, 0.7482], ["O", 0.2002, 0.3396, 0.9619], ["O", 0.0396, 0.1529, 0.6765], ["O", 0.1551, 0.5657, 0.7263], ["Al", 0.2758, 0.739, 0.8786], ["N", 0.6371, 0.7875, 0.6324], ["O", 0.3664, 0.6463, 0.8705], ["Al", 0.3748, 0.5355, 0.7885], ["Al", 0.9223, 0.3243, 0.8525], ["O", 0.6053, 0.1053, 0.8685], ["N", 0.4687, 0.9763, 0.9621], ["Sn", 0.0341, 0.3339, 0.9085], ["N", 0.1451, 0.8303, 0.6354], ["N", 0.8904, 0.8452, 0.8455], ["O", 0.1596, 0.8668, 0.9568], ["O", 0.6917, 0.3743, 0.961], ["Al", 0.9232, 0.983, 0.9187], ["O", 0.1428, 0.6027, 0.6782], ["O", 0.5129, 0.4873, 0.6283], ["O", 0.9882, 0.5187, 0.6298], ["Al", 0.7132, 0.1192, 0.6557], ["O", 0.4442, 0.8749, 0.7588], ["N", 0.8451, 0.4582, 0.7236], ["Al", 0.7327, 0.0575, 0.8813], ["Al", 0.4849, 0.3293, 0.6443], ["O", 0.7303, 0.9031, 0.8026], ["N", 0.8198, 0.7905, 0.9143], ["O", 0.1885, 0.1609, 0.7801], ["O", 0.3801, 0.0691, 0.9102], ["Al", 0.3381, 0.0062, 0.946], ["O", 0.6651, 0.825, 0.9621], ["O", 0.3503, 0.6546, 0.9606], ["Al", 0.5428, 0.7186, 0.8803], ["N", 0.5192, 0.0033, 0.6397], ["N", 0.6383, 0.293, 0.775], ["N", 0.9665, 0.2423, 0.736], ["O", 0.3523, 0.4015, 0.8471], ["O", 0.3571, 0.0779, 0.8006], ["O", 0.8, 0.2791, 0.6759], ["O", 0.5261, 0.6914, 0.7805], ["Al", 0.5342, 0.349, 0.9449], ["N", 0.0979, 0.9899, 0.9082], ["O", 0.2997, 0.4365, 0.6956], ["Sn", 0.8826, 0.6507, 0.8224], ["Al", 0.577, 0.8765, 0.7824], ["Sn", 0.8218, 0.3311, 0.7922], ["Al", 0.4752, 0.4611, 0.6981], ["Al", 0.6831, 0.6932, 0.9426], ["O", 0.2625, 0.44, 0.7588], ["O", 0.0612, 0.7791, 0.7182], ["N", 0.3675, 0.1834, 0.959], ["N", 0.6498, 0.3303, 0.6344], ["O", 0.6167, 0.9872, 0.9109], ["N", 0.3354, 0.9107, 0.8618], ["N", 0.0047, 0.4581, 0.7744], ["Sn", 0.325, 0.9987, 0.6553], ["Al", 0.8565, 0.5205, 0.9495], ["O", 0.6256, 0.5657, 0.6785], ["N", 0.9996, 0.0239, 0.9554], ["N", 0.4042, 0.1974, 0.8536], ["O", 0.8937, 0.1077, 0.9012], ["O", 0.1063, 0.6241, 0.8718], ["Sn", 0.5483, 0.8998, 0.7197], ["Al", 0.2593, 0.4912, 0.8501], ["O", 0.883, 0.8428, 0.6735], ["O", 0.3539, 0.1639, 0.6299], ["N", 0.3017, 0.3451, 0.909], ["N", 0.7552, 0.6048, 0.7881], ["Al", 0.8954, 0.7645, 0.7065], ["Al", 0.1442, 0.6606, 0.6442], ["Al", 0.7919, 0.7197, 0.8782], ["O", 0.9793, 0.4859, 0.9628], ["O", 0.0929, 0.3656, 0.8623], ["Al", 0.2705, 0.5807, 0.6981], ["O", 0.5684, 0.0238, 0.8018], ["N", 0.9083, 0.4531, 0.828], ["O", 0.842, 0.6752, 0.9614], ["Al", 0.8851, 0.9954, 0.6871], ["O", 0.8248, 0.6781, 0.6291], ["O", 0.3072, 0.6855, 0.6307], ["Al", 0.9409, 0.5496, 0.8858], ["Al", 0.7997, 0.9626, 0.8355], ["Sn", 0.4743, 0.0617, 0.8351], ["O", 0.0009, 0.9979, 0.6279], ["Sn", 0.4936, 0.084, 0.7638], ["Al", 0.2216, 0.218, 0.6901], ["N", 0.5366, 0.5143, 0.9584], ["Al", 0.2237, 0.9368, 0.7127], ["Sn", 0.1954, 0.1703, 0.9384], ["N", 0.0889, 0.7618, 0.8075], ["N", 0.4547, 0.7297, 0.694], ["Al", 0.4719, 0.9945, 0.8946], ["N", 0.9833, 0.978, 0.8368], ["O", 0.4099, 0.3896, 0.7907], ["O", 0.1563, 0.3107, 0.6283], ["N", 0.1164, 0.0317, 0.838]]}, "structure_after_r2scan": {"lattice_angstrom": [[9.567, 5.524, 0.0], [-9.567, 5.524, 0.0], [0.0, 0.0, 47.422]], "sites_fractional": [["Ga", 0.9921, 0.4929, 0.5909], ["Ga", 0.1642, 0.8318, 0.5928], ["Ga", 0.997, 0.9924, 0.59], ["Ga", 0.1665, 0.3308, 0.5909], ["Ga", 0.3282, 0.6661, 0.5916], ["Ga", 0.3313, 0.1613, 0.5906], ["Ga", 0.4964, 0.496, 0.5897], ["Ga", 0.6602, 0.8241, 0.5935], ["Ga", 0.5028, 0.999, 0.5957], ["Ga", 0.6661, 0.3345, 0.5955], ["Ga", 0.8282, 0.6624, 0.5896], ["Ga", 0.8325, 0.1608, 0.591], ["N", 0.1603, 0.663, 0.5783], ["N", 0.3351, 0.9948, 0.5794], ["N", 0.1654, 0.1608, 0.5773], ["N", 0.3308, 0.5005, 0.5783], ["N", 0.4975, 0.8334, 0.5792], ["N", 0.4984, 0.3283, 0.578], ["N", 0.6627, 0.6625, 0.5768], ["N", 0.8282, 0.992, 0.5781], ["N", 0.6658, 0.166, 0.5804], ["N", 0.8272, 0.495, 0.578], ["N", 0.9984, 0.828, 0.5775], ["N", 0.9969, 0.3292, 0.5778], ["Ga", 0.1658, 0.6665, 0.5372], ["Ga", 0.3342, 0.9988, 0.5377], ["Ga", 0.1669, 0.166, 0.5366], ["Ga", 0.333, 0.5005, 0.5369], ["Ga", 0.5002, 0.8343, 0.5378], ["Ga", 0.5007, 0.3326, 0.5371], ["Ga", 0.6663, 0.667, 0.5365], ["Ga", 0.8321, 0.9984, 0.5371], ["Ga", 0.6657, 0.1667, 0.5382], ["Ga", 0.8318, 0.4986, 0.537], ["Ga", 0.0003, 0.8327, 0.5366], ["Ga", 0.9995, 0.3329, 0.5368], ["N", 0.0, 0.5, 0.5234], ["N", 0.1667, 0.8333, 0.5234], ["N", 0.0, 0.0, 0.5234], ["N", 0.1667, 0.3333, 0.5234], ["N", 0.3333, 0.6667, 0.5234], ["N", 0.3333, 0.1667, 0.5234], ["N", 0.5, 0.5, 0.5234], ["N", 0.6667, 0.8333, 0.5234], ["N", 0.5, 0.0, 0.5234], ["N", 0.6667, 0.3333, 0.5234], ["N", 0.8333, 0.6667, 0.5234], ["N", 0.8333, 0.1667, 0.5234], ["Ga", 0.0, 0.5, 0.4821], ["Ga", 0.1667, 0.8333, 0.4821], ["Ga", 0.0, 0.0, 0.4821], ["Ga", 0.1667, 0.3333, 0.4821], ["Ga", 0.3333, 0.6667, 0.4821], ["Ga", 0.3333, 0.1667, 0.4821], ["Ga", 0.5, 0.5, 0.4821], ["Ga", 0.6667, 0.8333, 0.4821], ["Ga", 0.5, 0.0, 0.4821], ["Ga", 0.6667, 0.3333, 0.4821], ["Ga", 0.8333, 0.6667, 0.4821], ["Ga", 0.8333, 0.1667, 0.4821], ["N", 0.1667, 0.6667, 0.4686], ["N", 0.3333, 1.0, 0.4686], ["N", 0.1667, 0.1667, 0.4686], ["N", 0.3333, 0.5, 0.4686], ["N", 0.5, 0.8333, 0.4686], ["N", 0.5, 0.3333, 0.4686], ["N", 0.6667, 0.6667, 0.4686], ["N", 0.8333, 1.0, 0.4686], ["N", 0.6667, 0.1667, 0.4686], ["N", 0.8333, 0.5, 0.4686], ["N", 0.0, 0.8333, 0.4686], ["N", 1.0, 0.3333, 0.4686], ["Ga", 0.1667, 0.6667, 0.4274], ["Ga", 0.3333, 1.0, 0.4274], ["Ga", 0.1667, 0.1667, 0.4274], ["Ga", 0.3333, 0.5, 0.4274], ["Ga", 0.5, 0.8333, 0.4274], ["Ga", 0.5, 0.3333, 0.4274], ["Ga", 0.6667, 0.6667, 0.4274], ["Ga", 0.8333, 1.0, 0.4274], ["Ga", 0.6667, 0.1667, 0.4274], ["Ga", 0.8333, 0.5, 0.4274], ["Ga", 0.0, 0.8333, 0.4274], ["Ga", 1.0, 0.3333, 0.4274], ["N", 0.0, 0.5, 0.4139], ["N", 0.1667, 0.8333, 0.4139], ["N", 0.0, 0.0, 0.4139], ["N", 0.1667, 0.3333, 0.4139], ["N", 0.3333, 0.6667, 0.4139], ["N", 0.3333, 0.1667, 0.4139], ["N", 0.5, 0.5, 0.4139], ["N", 0.6667, 0.8333, 0.4139], ["N", 0.5, 0.0, 0.4139], ["N", 0.6667, 0.3333, 0.4139], ["N", 0.8333, 0.6667, 0.4139], ["N", 0.8333, 0.1667, 0.4139], ["Ga", 0.0, 0.5, 0.3726], ["Ga", 0.1667, 0.8333, 0.3726], ["Ga", 0.0, 0.0, 0.3726], ["Ga", 0.1667, 0.3333, 0.3726], ["Ga", 0.3333, 0.6667, 0.3726], ["Ga", 0.3333, 0.1667, 0.3726], ["Ga", 0.5, 0.5, 0.3726], ["Ga", 0.6667, 0.8333, 0.3726], ["Ga", 0.5, 0.0, 0.3726], ["Ga", 0.6667, 0.3333, 0.3726], ["Ga", 0.8333, 0.6667, 0.3726], ["Ga", 0.8333, 0.1667, 0.3726], ["N", 0.1667, 0.6667, 0.3591], ["N", 0.3333, 1.0, 0.3591], ["N", 0.1667, 0.1667, 0.3591], ["N", 0.3333, 0.5, 0.3591], ["N", 0.5, 0.8333, 0.3591], ["N", 0.5, 0.3333, 0.3591], ["N", 0.6667, 0.6667, 0.3591], ["N", 0.8333, 1.0, 0.3591], ["N", 0.6667, 0.1667, 0.3591], ["N", 0.8333, 0.5, 0.3591], ["N", 0.0, 0.8333, 0.3591], ["N", 1.0, 0.3333, 0.3591], ["H", 0.3333, 1.0, 0.3376], ["H", 0.1667, 0.1667, 0.3376], ["H", 0.3333, 0.5, 0.3376], ["H", 0.5, 0.8333, 0.3376], ["H", 0.6667, 0.6667, 0.3376], ["H", 0.6667, 0.1667, 0.3376], ["H", 0.8333, 0.5, 0.3376], ["H", 0.0, 0.8333, 0.3376], ["H", 1.0, 0.3333, 0.3376], ["Ga", 0.003, 0.5036, 0.0001], ["Ga", 0.1674, 0.841, 0.9971], ["Ga", 0.0007, 0.0074, 0.9951], ["Ga", 0.1733, 0.3363, 0.0005], ["Ga", 0.3355, 0.6693, 0.9997], ["Ga", 0.3386, 0.1735, 0.9994], ["Ga", 0.5078, 0.5069, 0.9986], ["Ga", 0.6666, 0.8363, 0.001], ["Ga", 0.4956, 0.9991, 1.0], ["Ga", 0.673, 0.3421, 0.0004], ["Ga", 0.8377, 0.6747, 0.002], ["Ga", 0.8364, 0.171, 0.0058], ["N", 0.17, 0.6739, 0.012], ["N", 0.3312, 0.004, 0.0138], ["N", 0.1675, 0.1672, 0.0128], ["N", 0.3389, 0.5044, 0.0134], ["N", 0.501, 0.8349, 0.0142], ["N", 0.5052, 0.3395, 0.0135], ["N", 0.6701, 0.6721, 0.0141], ["N", 0.8351, 0.003, 0.0131], ["N", 0.6681, 0.1711, 0.0128], ["N", 0.8371, 0.5064, 0.0146], ["N", 0.0037, 0.8431, 0.0125], ["N", 0.0055, 0.337, 0.0137], ["Ga", 0.1678, 0.6691, 0.0538], ["Ga", 0.3318, 0.0002, 0.0543], ["Ga", 0.1665, 0.1656, 0.0539], ["Ga", 0.3348, 0.501, 0.0544], ["Ga", 0.4997, 0.8331, 0.0548], ["Ga", 0.5, 0.3341, 0.0545], ["Ga", 0.6665, 0.6665, 0.0549], ["Ga", 0.8344, 0.9987, 0.0549], ["Ga", 0.6651, 0.167, 0.055], ["Ga", 0.8336, 0.5009, 0.0551], ["Ga", 0.0018, 0.8358, 0.0538], ["Ga", 0.0024, 0.3353, 0.0554], ["N", 0.0, 0.5, 0.0683], ["N", 0.1667, 0.8333, 0.0683], ["N", 0.0, 0.0, 0.0683], ["N", 0.1667, 0.3333, 0.0683], ["N", 0.3333, 0.6667, 0.0683], ["N", 0.3333, 0.1667, 0.0683], ["N", 0.5, 0.5, 0.0683], ["N", 0.6667, 0.8333, 0.0683], ["N", 0.5, 0.0, 0.0683], ["N", 0.6667, 0.3333, 0.0683], ["N", 0.8333, 0.6667, 0.0683], ["N", 0.8333, 0.1667, 0.0683], ["Ga", 0.0, 0.5, 0.1095], ["Ga", 0.1667, 0.8333, 0.1095], ["Ga", 0.0, 0.0, 0.1095], ["Ga", 0.1667, 0.3333, 0.1095], ["Ga", 0.3333, 0.6667, 0.1095], ["Ga", 0.3333, 0.1667, 0.1095], ["Ga", 0.5, 0.5, 0.1095], ["Ga", 0.6667, 0.8333, 0.1095], ["Ga", 0.5, 0.0, 0.1095], ["Ga", 0.6667, 0.3333, 0.1095], ["Ga", 0.8333, 0.6667, 0.1095], ["Ga", 0.8333, 0.1667, 0.1095], ["N", 0.1667, 0.6667, 0.123], ["N", 0.3333, 1.0, 0.123], ["N", 0.1667, 0.1667, 0.123], ["N", 0.3333, 0.5, 0.123], ["N", 0.5, 0.8333, 0.123], ["N", 0.5, 0.3333, 0.123], ["N", 0.6667, 0.6667, 0.123], ["N", 0.8333, 1.0, 0.123], ["N", 0.6667, 0.1667, 0.123], ["N", 0.8333, 0.5, 0.123], ["N", 0.0, 0.8333, 0.123], ["N", 1.0, 0.3333, 0.123], ["Ga", 0.1667, 0.6667, 0.1643], ["Ga", 0.3333, 1.0, 0.1643], ["Ga", 0.1667, 0.1667, 0.1643], ["Ga", 0.3333, 0.5, 0.1643], ["Ga", 0.5, 0.8333, 0.1643], ["Ga", 0.5, 0.3333, 0.1643], ["Ga", 0.6667, 0.6667, 0.1643], ["Ga", 0.8333, 1.0, 0.1643], ["Ga", 0.6667, 0.1667, 0.1643], ["Ga", 0.8333, 0.5, 0.1643], ["Ga", 0.0, 0.8333, 0.1643], ["Ga", 1.0, 0.3333, 0.1643], ["N", 0.0, 0.5, 0.1778], ["N", 0.1667, 0.8333, 0.1778], ["N", 0.0, 0.0, 0.1778], ["N", 0.1667, 0.3333, 0.1778], ["N", 0.3333, 0.6667, 0.1778], ["N", 0.3333, 0.1667, 0.1778], ["N", 0.5, 0.5, 0.1778], ["N", 0.6667, 0.8333, 0.1778], ["N", 0.5, 0.0, 0.1778], ["N", 0.6667, 0.3333, 0.1778], ["N", 0.8333, 0.6667, 0.1778], ["N", 0.8333, 0.1667, 0.1778], ["Ga", 0.0, 0.5, 0.2191], ["Ga", 0.1667, 0.8333, 0.2191], ["Ga", 0.0, 0.0, 0.2191], ["Ga", 0.1667, 0.3333, 0.2191], ["Ga", 0.3333, 0.6667, 0.2191], ["Ga", 0.3333, 0.1667, 0.2191], ["Ga", 0.5, 0.5, 0.2191], ["Ga", 0.6667, 0.8333, 0.2191], ["Ga", 0.5, 0.0, 0.2191], ["Ga", 0.6667, 0.3333, 0.2191], ["Ga", 0.8333, 0.6667, 0.2191], ["Ga", 0.8333, 0.1667, 0.2191], ["N", 0.1667, 0.6667, 0.2326], ["N", 0.3333, 1.0, 0.2326], ["N", 0.1667, 0.1667, 0.2326], ["N", 0.3333, 0.5, 0.2326], ["N", 0.5, 0.8333, 0.2326], ["N", 0.5, 0.3333, 0.2326], ["N", 0.6667, 0.6667, 0.2326], ["N", 0.8333, 1.0, 0.2326], ["N", 0.6667, 0.1667, 0.2326], ["N", 0.8333, 0.5, 0.2326], ["N", 0.0, 0.8333, 0.2326], ["N", 1.0, 0.3333, 0.2326], ["H", 0.3333, 1.0, 0.2541], ["H", 0.1667, 0.1667, 0.2541], ["H", 0.3333, 0.5, 0.2541], ["H", 0.5, 0.8333, 0.2541], ["H", 0.6667, 0.6667, 0.2541], ["H", 0.6667, 0.1667, 0.2541], ["H", 0.8333, 0.5, 0.2541], ["H", 0.0, 0.8333, 0.2541], ["H", 1.0, 0.3333, 0.2541], ["O", 0.9597, 0.9303, 0.7727], ["Sn", 0.4996, 0.8442, 0.9399], ["O", 0.9638, 0.6545, 0.6703], ["O", 0.3548, 0.8195, 0.9094], ["O", 0.5235, 0.6928, 0.917], ["Sn", 0.4584, 0.3812, 0.8793], ["Sn", 0.146, 0.9529, 0.7892], ["O", 0.4046, 0.2958, 0.6785], ["Sn", 0.7435, 0.7731, 0.773], ["O", 0.2054, 0.0405, 0.6852], ["O", 0.8346, 0.1441, 0.8485], ["Sn", 0.355, 0.501, 0.9392], ["Sn", 0.1011, 0.5876, 0.8003], ["Al", 0.3239, 0.3248, 0.7543], ["O", 0.3322, 0.9041, 0.6916], ["O", 0.9414, 0.6277, 0.9197], ["O", 0.8188, 0.576, 0.8669], ["Al", 0.9712, 0.8125, 0.6474], ["Al", 0.0951, 0.43, 0.7462], ["Al", 0.6521, 0.6369, 0.6449], ["O", 0.6772, 0.8886, 0.8655], ["Sn", 0.8146, 0.45, 0.663], ["Al", 0.0143, 0.1538, 0.64], ["O", 0.9304, 0.9619, 0.72], ["O", 0.598, 0.6039, 0.8718], ["N", 0.2587, 0.5606, 0.8123], ["O", 0.5853, 0.3908, 0.9098], ["O", 0.4943, 0.4162, 0.7344], ["O", 0.8465, 0.1402, 0.6305], ["O", 0.727, 0.995, 0.6811], ["O", 0.2056, 0.2049, 0.7278], ["Sn", 0.7101, 0.4858, 0.7505], ["O", 0.7614, 0.6834, 0.7339], ["N", 0.5891, 0.0965, 0.7217], ["Sn", 0.295, 0.243, 0.819], ["O", 0.8784, 0.3641, 0.8861], ["O", 0.6933, 0.9101, 0.7511], ["Sn", 0.2068, 0.0085, 0.8715], ["Sn", 0.0135, 0.1099, 0.7497], ["Sn", 0.4858, 0.801, 0.6533], ["Al", 0.0394, 0.6153, 0.7047], ["Sn", 0.7897, 0.2601, 0.7207], ["Al", 0.9906, 0.8105, 0.9343], ["O", 0.2768, 0.0019, 0.749], ["O", 0.1994, 0.3399, 0.9621], ["O", 0.0387, 0.1513, 0.6764], ["O", 0.1632, 0.5805, 0.7252], ["Al", 0.2726, 0.7444, 0.8771], ["N", 0.6263, 0.7774, 0.6319], ["O", 0.3657, 0.6548, 0.8682], ["Al", 0.3685, 0.5388, 0.7869], ["Al", 0.92, 0.3333, 0.8505], ["O", 0.5993, 0.1071, 0.8674], ["N", 0.4586, 0.9704, 0.9624], ["Sn", 0.0398, 0.3366, 0.9051], ["N", 0.149, 0.832, 0.634], ["N", 0.9039, 0.8217, 0.8482], ["O", 0.1558, 0.8686, 0.9568], ["O", 0.6874, 0.3765, 0.961], ["Al", 0.9181, 0.9827, 0.9178], ["O", 0.1504, 0.5955, 0.6769], ["O", 0.5076, 0.4823, 0.6284], ["O", 0.983, 0.5062, 0.6296], ["Al", 0.7114, 0.1098, 0.6557], ["O", 0.4436, 0.8756, 0.7571], ["N", 0.8408, 0.4673, 0.7119], ["Al", 0.7306, 0.0651, 0.8814], ["Al", 0.487, 0.3287, 0.6452], ["O", 0.7181, 0.8997, 0.8046], ["N", 0.8149, 0.789, 0.9143], ["O", 0.1827, 0.1739, 0.7794], ["O", 0.375, 0.0708, 0.9104], ["Al", 0.3345, 0.0076, 0.9452], ["O", 0.6584, 0.8252, 0.9618], ["O", 0.3472, 0.6565, 0.9602], ["Al", 0.5412, 0.7229, 0.8787], ["N", 0.5178, 0.0001, 0.6396], ["N", 0.6653, 0.2897, 0.7658], ["N", 0.966, 0.2506, 0.7333], ["O", 0.3469, 0.4086, 0.8464], ["O", 0.3623, 0.0999, 0.8002], ["O", 0.7983, 0.2634, 0.676], ["O", 0.5213, 0.6934, 0.7796], ["Al", 0.5294, 0.3493, 0.9444], ["N", 0.0942, 0.9931, 0.9079], ["O", 0.3015, 0.4353, 0.6951], ["Sn", 0.8813, 0.6436, 0.8233], ["Al", 0.5707, 0.8778, 0.7825], ["Sn", 0.8327, 0.2964, 0.7903], ["Al", 0.475, 0.4579, 0.6982], ["Al", 0.6758, 0.6948, 0.9415], ["O", 0.2572, 0.4447, 0.7572], ["O", 0.0581, 0.7818, 0.7178], ["N", 0.3639, 0.1847, 0.959], ["N", 0.6548, 0.3375, 0.636], ["O", 0.6124, 0.9971, 0.9108], ["N", 0.3294, 0.9166, 0.861], ["N", 0.985, 0.467, 0.7681], ["Sn", 0.3218, 0.9948, 0.6554], ["Al", 0.8532, 0.5234, 0.9495], ["O", 0.6255, 0.5566, 0.6779], ["N", 0.9953, 0.0193, 0.9551], ["N", 0.3952, 0.2021, 0.8534], ["O", 0.8901, 0.1118, 0.9021], ["O", 0.1019, 0.6284, 0.8743], ["Sn", 0.552, 0.8976, 0.7196], ["Al", 0.2554, 0.5002, 0.8475], ["O", 0.882, 0.8374, 0.6764], ["O", 0.3591, 0.163, 0.63], ["N", 0.295, 0.3478, 0.9086], ["N", 0.7488, 0.6028, 0.7885], ["Al", 0.9024, 0.7908, 0.712], ["Al", 0.1297, 0.6544, 0.6445], ["Al", 0.7871, 0.7096, 0.8781], ["O", 0.9732, 0.4852, 0.9631], ["O", 0.0916, 0.3717, 0.8609], ["Al", 0.2749, 0.5798, 0.6979], ["O", 0.5447, 0.0128, 0.8012], ["N", 0.9132, 0.4586, 0.825], ["O", 0.8402, 0.6769, 0.962], ["Al", 0.8846, 0.9952, 0.6869], ["O", 0.819, 0.6798, 0.6287], ["O", 0.3008, 0.6848, 0.6304], ["Al", 0.9345, 0.5476, 0.8866], ["Al", 0.8026, 0.9777, 0.8358], ["Sn", 0.4679, 0.0688, 0.8341], ["O", 0.9969, 0.9867, 0.6295], ["Sn", 0.488, 0.0851, 0.7613], ["Al", 0.2193, 0.2167, 0.6902], ["N", 0.5321, 0.516, 0.9579], ["Al", 0.2246, 0.9403, 0.7136], ["Sn", 0.1911, 0.1693, 0.9374], ["N", 0.0851, 0.7611, 0.8052], ["N", 0.458, 0.7277, 0.6938], ["Al", 0.465, 0.0005, 0.8933], ["N", 0.9612, 0.9603, 0.8387], ["O", 0.4059, 0.3952, 0.7899], ["O", 0.1548, 0.3021, 0.628], ["N", 0.1053, 0.0249, 0.832]]}, "definitions": "The barrier for holes is the channel's valence edge less the insulator's, and that for electrons is the insulator's conduction edge less the channel's. By our own rule, the glass's valence edge passes over one filled level for every 20 anions, which in oxides usually puts it 0.2 to 0.7 eV under the highest, and with nitrogen can put it further. Its conduction edge passes over up to as many empty levels that are spread over fewer than ten atoms.", "notes_on_the_results": {"known_limit": "Against 12 measured cases on GaN and SiC, ten of this method's conduction edges were within about 0.8 eV, as often high as low. MgO's was about 3 eV too low, and that of an oxide of Al and Ti 1.5 eV too high. So a change in the barrier for electrons between insulators was no better than predicting none. ", "why_null": "Most of this design's stacks have no gap, so charge can cross their interfaces and pin the line-up. The mean barriers are left null, as are those of each stack with no gap."}, "run_times": ["r²SCAN and HSE06 on the channel's crystal (4 atoms): 11 s on 16 vCPUs (Intel Xeon).", "melt, quench and vibrations of the glass with PET-MAD, 6 runs (124 atoms): 1,227 to 1,915 s each on 4 vCPUs (AMD EPYC, Intel Xeon).", "r²SCAN relaxation of the glass in the DFT code, 6 runs (124 atoms): 236 to 917 s each on 16 vCPUs (Intel Xeon).", "levels of the glass in the DFT code, once with HSE06 and twice with dielectric-dependent PBE0, 6 runs (124 atoms): 393 to 1,036 s each on 16 vCPUs (Intel Xeon).", "melt and quench of the insulator on the channel with PET-MAD, 10 runs (307 atoms): 857 to 1,522 s each on 16 vCPUs (AMD EPYC, Intel Xeon).", "r²SCAN relaxation of the stack in the DFT code, 10 runs (397 atoms): 455 to 1,430 s each on 16 vCPUs (Intel Xeon)."]}